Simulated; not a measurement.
{"formula": "Cs2LiTiF6", "space_group": "C2/m", "property": "electric field gradients and quadrupole couplings", "method": {"name": "r²SCAN+U (U = 1.4 eV on Ti)", "program": "dft", "known_error": "In our tests on 74 crystals, none a known magnet or with a U, 83 quadrupole couplings lay typically 10% from the measured ones, but small ones can be far off, and in four salts with nearly degenerate d orbitals Fe's Mössbauer splittings were mostly 1.6 to 3 times too large."}, "notes": ["The gradients are for atoms at rest. Vzz is the tensor's principal value of largest size. A coupling is the size of eQVzz/h, for the isotope's tabulated quadrupole moment Q (Stone, IAEA, INDC(NDS)-0833, 2021). A site's number counts its element's sites in the structure's order.", "The gradients are those of the magnetic state, whose order, uneven filling of the orbitals or slight distortion can give a site a gradient or an asymmetry that the structure's symmetry forbids. Where it makes a site's atoms differ, the largest is given. An NQR line leaves out the hyperfine field of that order, which would split it.", "The remaining notes are on the crystal's structure and ground state.", "In our tests on five chlorides and bromides, the gap in r²SCAN with a U was up to 1.5 eV too narrow. We have tested no fluoride, whose gap may be several eV too narrow.", "r²SCAN+U can choose the wrong magnetic order, or give one to a crystal that really has none.", "A U can give moments to a compound with one d electron that really has none, as it does the metal SrVO₃, and VO₂, whose ions really pair.", "With a U, an order of the d orbitals can distort a crystal far more than it really does."], "caution": "The crystal's structure or ground state is in some doubt; see the notes after the results.", "structure": {"cell": {"a": 10.854, "b": 6.277, "c": 5.151, "beta": 91.26}, "sites": [["Cs", "4i", 0.3312, 0, 0.7818], ["Li", "2a", 0, 0, 0], ["Ti", "2c", 0, 0, 0.5], ["F", "4i", 0.1402, 0, 0.2535], ["F", "8j", 0.0694, 0.2162, 0.7364]], "relaxed_in": "r²SCAN+U (U = 1.4 eV on Ti)", "starting_structure": "a calculated one, made by putting other elements into a structure from the Materials Project or the Crystallography Open Database and relaxing it with the learned potential PET-OMat"}, "values": {"sites": {"Cs": {"Vzz_1e21_V_per_m2": 3.35, "asymmetry": 0.07, "isotope": "133Cs", "quadrupole_coupling_size_MHz": 0.278, "highest_NQR_line_MHz": 0.059}, "Li": {"Vzz_1e21_V_per_m2": 0.141, "asymmetry": 0.61, "isotope": "7Li", "quadrupole_coupling_size_MHz": 0.136, "highest_NQR_line_MHz": 0.072}, "Ti": {"Vzz_1e21_V_per_m2": 9.77, "asymmetry": 0.36, "Vzz_axis": "along b", "isotope": "49Ti", "quadrupole_coupling_size_MHz": 58.4, "highest_NQR_line_MHz": 12.3}, "F1": {"Vzz_1e21_V_per_m2": 3.73, "asymmetry": 0.13}, "F2": {"Vzz_1e21_V_per_m2": 3.32, "asymmetry": 0.72}}}, "ground_state": {"method": "r²SCAN+U", "program": "dft", "energy_above_hull_meV_per_atom": 20, "magnetic_order": "ferromagnetic", "kind_of_order_is_decided_in_this_method": false}, "notes_on_the_results": {"notes": ["The remaining notes are on the crystal's structure and ground state.", "The crystal's relaxation began in space group P-3m1 with 10 atoms in the primitive cell, and didn't keep that symmetry.", "The magnetic order is undecided, since the lowest states are too close to rank with confidence.", "The electrons with a U may settle in several states, and this is the lowest that a search found in this cell."]}, "run_times": {"this_property": ["r²SCAN+U single point with electric field gradients (10 atoms, 216 k-points, spin-polarised): 15 s on 16 vCPUs (Intel Xeon)."]}}